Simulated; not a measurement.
{"formula": "C22H20B2F8N4", "space_group": "P-1", "property": "band gap", "method": {"name": "HSE06, without phonons or spin–orbit coupling, but for the values that name the coupling", "program": "dft", "known_error": ""}, "notes": ["HSE06's band edges were sought on its k-mesh, at points where the ground state's bands lie at or near their edges, and where its own levels pointed to a narrower gap. So a place that symmetry doesn't fix is usually taken from those bands, and is only rough.", "Coordinates of k are in the reciprocal axes of the conventional cell."], "values": {"band_gap_eV": 3.5, "gap_type": "indirect", "valence_top_at": "near k = (0.27, −0.26, 0.02)", "conduction_bottom_at": "zone-boundary point k = (0.5, 0, 0)", "least_direct_gap_eV": 3.57, "least_direct_gap_at": "near k = (−0.42, 0.31, 0.15)", "band_gap_with_spin_orbit_eV": 3.5}, "structure": {"cell": {"a": 5.254, "b": 9.194, "c": 11.123, "alpha": 91.26, "beta": 93.42, "gamma": 105.51}, "sites": [["C", "2i", 0.0161, 0.4324, 0.1937], ["C", "2i", 0.0624, 0.2907, 0.2003], ["C", "2i", 0.1802, 0.5512, 0.8901], ["C", "2i", 0.2625, 0.2596, 0.2864], ["C", "2i", 0.2515, 0.811, 0.9539], ["C", "2i", 0.3155, 0.6734, 0.9649], ["C", "2i", 0.3532, 0.8288, 0.5749], ["C", "2i", 0.3634, 0.6792, 0.5701], ["C", "2i", 0.3882, 0.9469, 0.0323], ["C", "2i", 0.4451, 0.3658, 0.3604], ["C", "2i", 0.4568, 0.0681, 0.353], ["H", "2i", 0.1253, 0.5274, 0.2515], ["H", "2i", 0.1306, 0.0372, 0.2359], ["H", "2i", 0.1996, 0.8651, 0.525], ["H", "2i", 0.221, 0.4421, 0.8967], ["H", "2i", 0.2162, 0.5968, 0.514], ["H", "2i", 0.2416, 1.007, 0.0531], ["H", "2i", 0.4461, 0.4834, 0.3591], ["H", "2i", 0.446, 0.9492, 0.3438], ["H", "2i", 0.4644, 0.6643, 0.0339], ["H", "2i", 0.47, 0.9117, 0.1159], ["B", "2i", 0.1856, 0.2287, 0.6793], ["N", "2i", 0.0684, 0.8282, 0.8714], ["N", "2i", 0.2732, 0.1147, 0.2882], ["F", "2i", 0.036, 0.1852, 0.7801], ["F", "2i", 0.1064, 0.3448, 0.6219], ["F", "2i", 0.142, 0.104, 0.5986], ["F", "2i", 0.4551, 0.2782, 0.7176]], "relaxed_in": "r²SCAN+rVV10", "starting_structure": "a measured one from the Crystallography Open Database"}, "ground_state": {"method": "r²SCAN+rVV10", "program": "dft", "energy_above_hull_meV_per_atom": 171, "band_gap_eV": 2.83, "magnetic_order": "none"}, "notes_on_the_results": {"notes": ["Spin–orbit coupling doesn't change the gap in r²SCAN on this structure, and so is taken not to change HSE06's.", "The remaining notes are on the crystal's structure and ground state.", "Its volume ends 6% smaller than in the measured structure from which it began. The calculation leaves out thermal and zero-point expansion."]}, "run_times": {"this_property": ["HSE06 single point with band energies (56 atoms, 20 k-points, bands at 10 k-points): 46 s on 32 vCPUs (Intel Xeon).", "r²SCAN single point, 2 runs (56 atoms): 9 s (20 k-points) and 11 s (84 k-points) on 16 vCPUs.", "r²SCAN single point with band energies, 3 runs (56 atoms, 20 k-points): from 16 s (bands at 93 k-points) to 18 s (bands at 45 k-points) on 16 vCPUs, summing to 51 s.", "r²SCAN+SOC single point with band energies (56 atoms, 20 k-points, with a search for the band edges over many further k-points): 34 s on 16 vCPUs (Intel Xeon).", "Together these used 53 vCPU-minutes.", "Of these, the runs added for a study of the band edges with spin–orbit coupling (methods run: r²SCAN, r²SCAN+SOC) used 28 vCPU-minutes.", "A calculation may also rest on runs that weren't added for it."]}}